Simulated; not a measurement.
{"formula": "Sc2MgSiC", "space_group": "P4/mmm", "property": "relaxed structure and formation energy", "method": {"name": "r²SCAN", "program": "dft", "known_error": "On alloys and other crystals with few anions or none in our tests, it missed measured formation enthalpies by 0.05 eV per atom and volumes by 1.5% on average. Its competing phases and elements may have used any of our builds. Put on one zero, their energies agreed within 0.13 meV per atom in nine of ten, but about one magnetic run in fifty ended in another state."}, "notes": ["A learned potential took the relaxation's first steps, and DFT finished it. No distortion of lower symmetry was looked for, except any that an order of spins or orbitals brings, so the crystal may be unstable against one.", "The hull is built from a list of measured and predicted phases of these elements, in the same method. Most of those were relaxed by a learned potential and then loosely by DFT, which in a few left the potential's cell as it was.", "In our tests the cohesive energies of 22 transition metals missed by 0.4 eV per atom on average, and a compound carries its elements' errors in proportion.", "The states at the Fermi level are averaged over about 0.1 eV.", "Our list of phases has no other structure of this formula, so none was compared."], "structure": {"cell": {"a": 4.457, "c": 4.223}, "sites": [["Sc", "2e", 0, 0.5, 0.5], ["Mg", "1a", 0, 0, 0], ["Si", "1c", 0.5, 0.5, 0], ["C", "1b", 0, 0, 0.5]], "relaxed_in": "r²SCAN", "before_relaxation": {"source": "a calculated one from the Alexandria database", "space_group": "P4/mmm", "cell": {"a": 4.468, "c": 4.238}, "sites": [["Sc", "2e", 0, 0.5, 0.5], ["Mg", "1a", 0, 0, 0], ["Si", "1c", 0.5, 0.5, 0], ["C", "1b", 0, 0, 0.5]]}}, "values": {"formation_energy_eV_per_atom": -0.57, "energy_above_hull_meV_per_atom": 23, "cohesive_energy_eV_per_atom": 4.98, "band_gap_eV": 0.0, "states_at_fermi_level_per_eV_per_atom": 0.09, "unenhanced_sommerfeld_coefficient_mJ_per_K2_per_mol_of_atoms": 0.21, "density_g_per_cm3": 3.05, "volume_Å3_per_atom": 16.78, "magnetic_order": "none", "dimensions_of_bonding": 3, "is_polar": false, "nearest_neighbours_Å": {"Mg–C": 2.11, "Sc–C": 2.23, "Sc–Si": 3.07}, "neighbours": {"Sc": "2 C at 2.23 Å (180° apart), 4 Mg at 3.07 Å, 4 Si at 3.07 Å and 4 Sc at 3.15 Å", "Mg": "2 C at 2.11 Å (180° apart), 8 Sc at 3.07 Å and 4 Si at 3.15 Å", "Si": "8 Sc at 3.07 Å and 4 Mg at 3.15 Å [cuboctahedron]", "C": "2 Mg at 2.11 Å and 4 Sc at 2.23 Å [CMg₂Sc₄ octahedron]"}, "lowest_mixture_of_other_formulas": [{"formula": "Sc2MgSi2", "space_group": "P4/mbm", "share_of_atoms": 0.4, "formation_energy_eV_per_atom": -0.707, "structure_is_by_analogy": true}, {"formula": "Sc3C4", "space_group": "P4/mnc", "share_of_atoms": 0.28, "formation_energy_eV_per_atom": -0.554, "structure_is_from": "the Materials Project"}, {"formula": "Sc3SiC", "space_group": "Pm-3m", "share_of_atoms": 0.2, "formation_energy_eV_per_atom": -0.78, "structure_is_by_analogy": true}, {"formula": "Mg", "share_of_atoms": 0.12}], "energy_above_that_mixture_meV_per_atom": 23}, "notes_on_the_results": {"notes": ["The formation energy is relative to hcp Sc (ferromagnetic in r²SCAN, unlike the real metal; the moments lower that metal by about 40 meV per Sc atom), hcp Mg, diamond Si and graphite.", "No lower state came from starting with parallel spins.", "Its electrons could fill whole bands, but these overlap the next by at least 0.77 eV."]}, "run_times": {"relaxation_and_ground_state": ["The learned potential PET-MAD, first guess at the structure, which DFT may not use (5 atoms): 10 s on 4 vCPUs (AMD EPYC).", "r²SCAN single point, 5 runs (5 atoms): from 5 s (360 k-points, light settings) to 8 s (108 k-points, spin-polarised) on 4 vCPUs (AMD EPYC), summing to 30 s.", "r²SCAN relaxation (5 atoms, 432 k-points, 4 steps): 10 s on 4 vCPUs (AMD EPYC).", "r²SCAN single point with band energies (5 atoms, 588 k-points, bands at 249 k-points): 10 s on 4 vCPUs (AMD EPYC).", "Together these used 4.0 vCPU-minutes."]}}